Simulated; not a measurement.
{"title": "Be dissolved in TiSi", "series": ["Be in silicides, between the sites", "Be in silicides, on a metal's site", "Be in silicides, on a non-metal's site", "Guests in TiSi, between the sites", "Guests in TiSi, on the Si site", "Guests in TiSi, on the Ti site"], "method": "Plane-wave PAW DFT in our DFT code, in a neutral periodic cell of the ideal crystal, of fixed size, at 0 K, with no zero-point energy or spin–orbit coupling. The learned potential PET-MAD-S 1.6 proposed starting structures, and gives none of the values. r²SCAN relaxed them with quicker settings: a 2×2×2 k-mesh, a smearing of 0.2 eV, coarser grids, larger cores for a host's late metals, and plane waves that fade out around 390 eV. r²SCAN's energies are single points at those structures, on a 6×6×5 mesh (interpolated from a coarser one) with that cutoff at 390 eV and a search for lower electronic and magnetic states, and are extrapolated from a smearing of 0.1 eV to none. PBEsol, RPBE and optB86b-vdW gave single points on the coarse mesh, with spin only where r²SCAN has moments and with those structures stretched to each one's own lattice, and take r²SCAN's correction for the mesh.", "definitions": "A solution energy is that of putting one guest atom in the crystal, and is positive where that costs energy. The guest comes from hexagonal close-packed Be. A removed host atom goes to a reservoir at either of two limits. Each is where the host meets that pure element (hexagonal close-packed Ti; diamond-cubic Si) or, if that comes first, where the other element's vacancies cost nothing. Each method has its own limits, which are named as in r²SCAN. These are outer bounds, which ignore antisites, the host's other compounds and any that the guest would form. A relaxation volume is by how much the defect would swell the crystal at a fixed shape (which the bulk modulus also assumes), from the cell's pressure. The strain energy is roughly what that swelling would take off the solution energy, and hasn't been taken off. A route's highest saddle includes the making of any vacancy, and so is its activation energy in equilibrium, along its easiest direction. Routes and sites that aren't listed aren't compared, and may be lower.", "known_errors": "These solution energies haven't been checked against measurements. Interstitials' barriers in compounds haven't been checked against measurements. In compounds, activation energies were on average 51% off the measured ones, and 9 of 10 were too high. That misses our mark for the values. In tests, a final mesh 1.6 times as dense moved 9 solution energies by 0.03 eV on average (0.9% of their size, and 0.06 eV at most). Cells of twice the size moved 15 solution energies by 0.05 eV on average (1.4% of their size, and 0.19 eV at most). VASP in our DFT code's place moved 9 solution energies by 0.01 eV on average (0.3% of their size, and 0.03 eV at most).", "host": {"name": "TiSi", "structure": "FeB type", "space_group": "Pnma (62)", "r²SCAN lattice constants, Å": [6.507, 3.631, 4.99], "r²SCAN bulk modulus, GPa": 155, "supercell": "96 sites, at least 11.91 Å from their images", "formation energy, eV per atom": {"r²SCAN": -0.81, "PBEsol": -0.85, "RPBE": -0.74, "optB86b-vdW": -0.77}, "r²SCAN mean Bader charges, e": {"Ti": 1.26, "Si": -1.26}, "r²SCAN chemical potentials, in eV from the pure elements'": {"Ti-rich": {"Ti": 0.0, "Si": -1.61}, "Si-rich": {"Ti": -1.61, "Si": 0.0}}}, "sites": {"on the Ti site": {"solution energy, eV": {"against pure Ti": {"r²SCAN": 3.45, "PBEsol": 3.37, "RPBE": 3.15, "optB86b-vdW": 3.25}, "Ti-rich": {"r²SCAN": 3.45, "PBEsol": 3.37, "RPBE": 3.15, "optB86b-vdW": 3.25}, "Si-rich": {"r²SCAN": 1.84, "PBEsol": 1.66, "RPBE": 1.67, "optB86b-vdW": 1.71}}, "agreement": "r²SCAN, PBEsol, RPBE and optB86b-vdW put its value against pure Ti from 3.15 to 3.45 eV, a spread of 9% of r²SCAN's value.", "in r²SCAN": {"guest's nearest atoms' distances, Å": {"Si": [2.24, 2.26, 2.26, 2.71], "Ti": [2.52, 2.52, 2.65]}, "guest's Bader charge, e": 1.4, "guest's Bader volume, Å³": 3.4, "guest's moment, μB": 0.0, "relaxation volume, Å³": 0.4, "those distances in the perfect crystal, Å": {"Si": [2.56, 2.57, 2.57, 2.57, 2.57, 2.72, 2.76], "Ti": [3.19, 3.19, 3.23, 3.23, 3.23, 3.23]}, "guest's distance from the site, Å": 1.0, "largest move of a host atom, Å": 0.09, "strain energy of the fixed cell, eV": 0.0, "atoms around the guest (x y z from it, Å)": "Si 0.14 0.00 -2.24; Si -0.40 -1.82 1.27; Si -0.40 1.82 1.27; Ti -1.33 1.82 -1.13; Ti -1.33 -1.82 -1.13; Ti -2.27 0.00 1.37; Si 0.15 0.00 2.71; Si 2.73 -1.78 0.24; Si 2.73 1.78 0.24; Si -3.15 0.00 -1.21"}}, "on the Si site": {"solution energy, eV": {"against pure Si": {"r²SCAN": 0.77, "PBEsol": 0.96, "RPBE": 0.69, "optB86b-vdW": 0.79}, "Ti-rich": {"r²SCAN": -0.84, "PBEsol": -0.75, "RPBE": -0.79, "optB86b-vdW": -0.76}, "Si-rich": {"r²SCAN": 0.77, "PBEsol": 0.96, "RPBE": 0.69, "optB86b-vdW": 0.79}}, "agreement": "r²SCAN, PBEsol, RPBE and optB86b-vdW put its value against pure Si from 0.69 to 0.96 eV, a spread of 35% of r²SCAN's value.", "in r²SCAN": {"guest's nearest atoms' distances, Å": {"Si": [2.24, 2.24], "Ti": [2.56, 2.56, 2.58, 2.58, 2.6, 2.68, 2.7]}, "guest's Bader charge, e": 0.34, "guest's Bader volume, Å³": 8.3, "guest's moment, μB": 0.0, "relaxation volume, Å³": -3.1, "those distances in the perfect crystal, Å": {"Si": [2.39, 2.39], "Ti": [2.56, 2.57, 2.57, 2.57, 2.57, 2.72, 2.76]}, "guest's distance from the site, Å": 0.08, "largest move of a host atom, Å": 0.1, "strain energy of the fixed cell, eV": 0.0, "atoms around the guest (x y z from it, Å)": "Si -0.50 1.75 1.31; Si -0.50 -1.75 1.31; Ti -1.37 1.80 -1.20; Ti -1.37 -1.80 -1.20; Ti 1.85 -1.79 0.01; Ti 1.85 1.79 0.01; Ti 0.88 0.00 -2.45; Ti 0.91 0.00 2.52; Ti -2.37 0.00 1.30; Si -3.18 0.00 -1.11; Si 3.28 0.00 -1.11"}}, "added, as an interstitial": {"solution energy, eV": {"r²SCAN": 2.04, "PBEsol": 1.9, "RPBE": 1.9, "optB86b-vdW": 1.91}, "agreement": "r²SCAN, PBEsol, RPBE and optB86b-vdW put it from 1.90 to 2.04 eV, a spread of 7% of r²SCAN's value.", "in r²SCAN": {"form": "The guest lies off the sites, 2.02 Å from the nearest.", "guest's nearest atoms' distances, Å": {"Ti": [2.23, 2.23, 2.23, 2.25], "Si": [2.23, 2.26, 2.41, 2.41]}, "guest's Bader charge, e": 0.93, "guest's Bader volume, Å³": 3.9, "guest's moment, μB": 0.0, "relaxation volume, Å³": 7.8, "atoms around the guest (x y z from it, Å)": "Ti 0.32 2.02 -0.89; Ti 0.32 -2.02 -0.89; Ti -2.19 0.00 0.46; Si -1.14 0.00 -1.92; Ti 1.40 0.00 1.76; Si 2.07 0.00 -0.90; Si -0.55 -1.79 1.53; Si -0.55 1.79 1.53; Si -1.15 0.00 3.02; Si 2.71 -1.85 0.52; Si 2.71 1.85 0.52", "strain energy of the fixed cell, eV": 0.02}}}, "compared": {"Ti-rich": {"lowest of these sites": {"r²SCAN": "Si site", "PBEsol": "Si site", "RPBE": "Si site", "optB86b-vdW": "Si site"}, "each route's highest saddle over the guest on its lowest site, eV": {"as an interstitial": {"r²SCAN": 5.07, "PBEsol": 4.88, "RPBE": 4.75, "optB86b-vdW": 4.77}, "by Si vacancies": {"r²SCAN": 4.11, "PBEsol": 4.08, "RPBE": 3.71, "optB86b-vdW": 3.94}}, "lowest of these routes": {"r²SCAN": "by Si vacancies", "PBEsol": "by Si vacancies", "RPBE": "by Si vacancies", "optB86b-vdW": "by Si vacancies"}}, "Si-rich": {"lowest of these sites": {"r²SCAN": "Si site", "PBEsol": "Si site", "RPBE": "Si site", "optB86b-vdW": "Si site"}, "each route's highest saddle over the guest on its lowest site, eV": {"as an interstitial": {"r²SCAN": 3.46, "PBEsol": 3.17, "RPBE": 3.27, "optB86b-vdW": 3.22}, "by Si vacancies": {"r²SCAN": 5.72, "PBEsol": 5.79, "RPBE": 5.19, "optB86b-vdW": 5.48}}, "lowest of these routes": {"r²SCAN": "as an interstitial", "PBEsol": "as an interstitial", "RPBE": "as an interstitial", "optB86b-vdW": "as an interstitial"}}}, "run_times": ["r²SCAN relaxation of the perfect supercell, in our DFT code (96 atoms): 67 s on 16 vCPUs (AMD EPYC).", "r²SCAN single points at the full cutoff, on the fine mesh with a search for lower electronic states, and on the coarse mesh, in our DFT code, 6 runs (96 to 97 atoms): 22 to 46 s each on one H100.", "single points in PBEsol, RPBE, optB86b-vdW, in our DFT code, 4 runs (96 to 97 atoms): 10 to 39 s each on one H100.", "relaxations of a reference crystal or molecule in each functional, in our DFT code, 8 runs (2 to 8 atoms): 5 to 53 s each on 8 vCPUs (AMD EPYC).", "a search for single sites' forms with the learned potential PET-MAD-S 1.6, which only proposes structures, 2 runs (96 atoms): 51 to 107 s each on 4 vCPUs (AMD EPYC).", "r²SCAN relaxations of one site, in our DFT code, 2 runs (96 atoms): 45 to 147 s each on 8 vCPUs (AMD EPYC 9755).", "a search for forms and paths with the learned potential PET-MAD-S 1.6, which only proposes structures (97 atoms): 929 s on 8 vCPUs (AMD EPYC).", "a stretch of the search for the lowest path, which is many r²SCAN relaxations and elastic bands, in our DFT code (97 atoms): 300 s on one H100."]}